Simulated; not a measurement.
{"formula": "Ag2Te3S", "space_group": "Cc", "property": "refractive index and optical absorption", "method": {"name": "r²SCAN+rVV10 by independent particles, moved to HSE06's gap, without excitons, local fields, phonons or spin–orbit coupling", "program": "dft", "known_error": "In our tests on 54 crystals with direct gaps over 1.2 eV, it missed the refractive index measured below the gap by 3% on average, while Abbe numbers were about a quarter too high, and absorption near the edge was often only half the measured."}, "notes": ["The onsets share the error of HSE06's gap. In our tests on 80 compounds of Cu or Ag, HSE06 missed the measured gap by 0.35 eV on average, and was usually too narrow.", "Coordinates of k are in the reciprocal axes of the conventional cell.", "The remaining notes are on the crystal's structure and ground state.", "r²SCAN+rVV10 puts Cu's and Ag's filled d levels too high, so such a compound's gap is typically 0.6 to 1.1 eV too narrow, and can close."], "caution": "The crystal's structure or ground state is in some doubt; see the notes after the results.", "structure": {"cell": {"a": 7.32, "b": 12.256, "c": 8.227, "beta": 122.02}, "sites": [["Ag", "4a", 0, 0.0078, 0], ["Ag", "4a", -0.0483, 0.34, 0.4839], ["Te", "4a", 0.4309, 0.3541, 0.2042], ["Te", "4a", 0.4284, 0.3169, 0.723], ["Te", "4a", 0.4632, 0.1508, 0.4978], ["S", "4a", 0.4258, 0.0025, 0.1638]], "relaxed_in": "r²SCAN+rVV10", "starting_structure": "a calculated one from the Open Quantum Materials Database"}, "values": {"refractive_index_at_long_wavelengths": 5.14, "electronic_permittivity": 26.4, "refractive_index_at_589_nm": 3.71, "refractive_index_at_589_nm_by_polarisation": {"nearly perpendicular to the bc plane": 3.41, "at 7° from c": 3.7, "along b": 4.35}, "birefringence_at_long_wavelengths": 0.826, "birefringence_at_589_nm": 0.939, "abbe_number": null, "onset_of_direct_absorption_at_1_per_μm_eV": 0.8, "onset_above_band_gap_eV": 0.4, "onset_of_direct_absorption_at_10_per_μm_eV": 1.05, "direct_absorption_at_589_nm_per_μm": 78, "efficiency_of_an_ideal_solar_cell_0.5_μm_thick_by_direct_absorption_percent": 8.1}, "ground_state": {"method": "r²SCAN+rVV10", "program": "dft", "energy_above_hull_meV_per_atom": 50, "magnetic_order": "none"}, "notes_on_the_results": {"notes": ["Every transition is moved up by 0.35 eV, which makes the least direct gap 0.60 eV, as in HSE06. The band gap in HSE06 is 0.40 eV, and without phonons nothing is absorbed between the two.", "The transition across r²SCAN+rVV10's least direct gap, at the zone-boundary point k = (0, 1, 0), is weak: its Kane energy 2|p|²/m is 0.08 eV, as a mean over polarisations. The first transition at that point whose mean Kane energy is 1 eV or more lies 0.49 eV higher.", "Some polarisation reaches 1 per μm at 0.74 eV, and at 0.86 eV all of them do, a spread of 0.12 eV. The first polarisation lies along b and the last at 61° from a, 90° apart.", "Up to 8 eV, the mean ε₂, smoothed, has a peak of 37 at 1.5 eV.", "Light of 589 nm lies above the direct gap, so the index there is the real part of a complex one, which we haven't tested and which can change fast with the wavelength. The mean index doesn't rise from 656 nm to 486, where it is 4.27 and 2.91, so it has no Abbe number.", "Sunlight (AM1.5G) offers 66.9 mA/cm² above the band gap of 0.40 eV, of which a film 500 nm thick on a mirror, with no reflection at its front, absorbs 56.9 by direct transitions. With only the radiative loss of a perfect absorber with that gap, a film's efficiency would be 8.1%. That is as uncertain as the absorption near the edge.", "The shift exceeds the gap that it corrects, so the strength of the absorption near the edge is uncertain. Local fields, which are strong in a molecule or a molecular ion, would lower the index most along its bonds, and can halve the birefringence. If p, d or f levels of Te form a band edge, spin–orbit coupling mixes them, which can brighten a weak or forbidden transition, though not one that parity forbids, and can shrink the spread between polarisations.", "Spin–orbit coupling, which is left out, narrows the band gap by 0.08 eV, but hardly changes the least direct one.", "The remaining notes are on the crystal's structure and ground state.", "The crystal's relaxation moved far from the starting structure."]}, "run_times": {"this_property": ["HSE06 single point with band energies, 2 runs (12 atoms, 63 k-points): 83 s (bands at 11 k-points) and 84 s (bands at 5 k-points) on 16 vCPUs (AMD EPYC).", "HSE06 single point (12 atoms, 63 k-points): 6.1 min on 16 vCPUs (AMD EPYC).", "r²SCAN+rVV10 single point with independent-particle optics (12 atoms, 96 k-points, 57 empty bands): 25 min on 4 vCPUs (AMD EPYC).", "r²SCAN+rVV10 single point with independent-particle optics (12 atoms, 96 k-points, 1 k-point for the optics, 16 empty bands): 25 s on 16 vCPUs (AMD EPYC).", "Together these used 4.1 vCPU-hours."]}}